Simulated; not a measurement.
{"formula": "C16H18S2", "space_group": "P-1", "property": "band gap", "method": {"name": "HSE06, without phonons or spin–orbit coupling, but for the values that name the coupling", "program": "dft", "known_error": "In our tests on crystals of molecules or rare-gas atoms, HSE06's gap was 2 to 4.6 eV narrower than our G₀W₀'s and 3.8 narrower than one measured band gap, though 0.3 above one edge of absorption."}, "notes": ["Coordinates of k are in the reciprocal axes of the conventional cell."], "structure": {"cell": {"a": 5.48, "b": 7.585, "c": 16.123, "alpha": 95.15, "beta": 95.01, "gamma": 90.41}, "sites": [["C", "2i", 0.0219, 0.1834, 0.0788], ["C", "2i", 0.0549, 0.1258, 0.2482], ["C", "2i", 0.1317, 0.4994, 0.5196], ["C", "2i", 0.1446, 0.7844, 0.7873], ["C", "2i", 0.1452, 0.4337, 0.6064], ["C", "2i", 0.1601, 0.7554, 0.8713], ["C", "2i", 0.2205, 0.0947, 0.1141], ["C", "2i", 0.2388, 0.0653, 0.1984], ["C", "2i", 0.2561, 0.294, 0.7782], ["C", "2i", 0.261, 0.2524, 0.8606], ["C", "2i", 0.3495, 0.5985, 0.1074], ["C", "2i", 0.3628, 0.0439, 0.389], ["C", "2i", 0.3521, 0.5559, 0.1894], ["C", "2i", 0.371, 0.019, 0.4818], ["C", "2i", 0.4498, 0.3905, 0.7529], ["C", "2i", 0.4568, 0.3063, 0.9182], ["H", "2i", 0.009, 0.2049, 0.013], ["H", "2i", 0.0352, 0.5164, 0.6475], ["H", "2i", 0.0787, 0.2967, 0.6033], ["H", "2i", 0.1022, 0.2495, 0.7345], ["H", "2i", 0.1097, 0.1762, 0.8789], ["H", "2i", 0.2105, 0.6333, 0.524], ["H", "2i", 0.2419, 0.4159, 0.4788], ["H", "2i", 0.1961, 0.5539, 0.0631], ["H", "2i", 0.2027, 0.4786, 0.2082], ["H", "2i", 0.2871, 0.7361, 0.7488], ["H", "2i", 0.2476, 0.9097, 0.4912], ["H", "2i", 0.3139, 0.6821, 0.8968], ["H", "2i", 0.3635, 0.0454, 0.0762], ["H", "2i", 0.3035, 0.1372, 0.5161], ["H", "2i", 0.3942, -0.0062, 0.2239], ["H", "2i", 0.4223, 0.9233, 0.3547], ["H", "2i", 0.4578, 0.2749, 0.9825], ["H", "2i", 0.479, 0.1553, 0.3773], ["S", "2i", 0.0486, 0.0908, 0.3543], ["S", "2i", 0.4625, 0.4489, 0.6499]], "relaxed_in": "r²SCAN+rVV10", "starting_structure": "a measured one from the Crystallography Open Database"}, "values": {"band_gap_eV": 4.17, "gap_type": "direct", "valence_top_at": "zone-boundary point k = (0, 0, 0.5)", "conduction_bottom_at": "zone-boundary point k = (0, 0, 0.5)", "least_direct_gap_eV": 4.17, "band_gap_with_spin_orbit_eV": 4.17}, "ground_state": {"method": "r²SCAN+rVV10", "program": "dft", "energy_above_hull_meV_per_atom": 117, "band_gap_eV": 3.37, "magnetic_order": "none"}, "notes_on_the_results": {"notes": ["The valence bands are as high at Γ, to within 0.01 eV.", "Spin–orbit coupling doesn't change the gap in r²SCAN on this structure, and so is taken not to change HSE06's.", "The remaining notes are on the crystal's structure and ground state.", "Its volume ends 8% smaller than in the measured structure from which it began. The calculation leaves out thermal and zero-point expansion."]}, "run_times": {"this_property": ["HSE06 single point with band energies (72 atoms, 8 k-points, bands at 5 k-points): 21 s on 32 vCPUs (AMD EPYC).", "r²SCAN single point, 2 runs (72 atoms): 10 s (60 k-points) and 13 s (18 k-points) on 16 vCPUs.", "r²SCAN single point with band energies, 2 runs (72 atoms, 18 k-points): 7 s (bands at 15 k-points) and 21 s (bands at 60 k-points) on 16 vCPUs (AMD EPYC).", "r²SCAN+SOC single point with band energies (72 atoms, 18 k-points, with a search for the band edges over many further k-points): 24 s on 16 vCPUs (AMD EPYC).", "Together these used 31 vCPU-minutes.", "Of these, the runs added for a study of the band edges with spin–orbit coupling (methods run: r²SCAN, r²SCAN+SOC) used 20 vCPU-minutes.", "A calculation may also rest on runs that weren't added for it."]}}